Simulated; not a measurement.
{"formula": "Ga8As7P", "space_group": "F-43m", "property": "point defect", "of": {"defect": "As vacancy", "site": ["As", "4a", 0, 0, 0]}, "method": {"name": "DD-RSH-CAM supercell at one k-point, with the atoms held where r²SCAN left them after a search in PBEsol, and corrected for its size", "program": "VASP 6.6.1, with our DFT code for the band gap and the permittivities, and pydefect 0.10.1 for the correction", "known_error": "Seven anion vacancies' levels were 0.2 eV from measured ones on average."}, "notes": ["A shallow level's depth isn't the hybrid's own, since the model takes its mass and permittivity from the study in r²SCAN.", "The remaining notes are on the crystal's structure and ground state.", "The gap in r²SCAN is typically 20 to 30% too narrow, by our tests."], "caution": "Some of these results are doubtful; see the notes after them.", "values": {"host_band_gap_eV": 1.63, "stable_charges": [3, 1, 0], "further_charges_may_be_stable": true, "transition_levels": [{"charges": "+3/+1", "above_valence_band_eV": 0.04, "below_conduction_band_eV": 1.59}, {"charges": "+1/0", "above_valence_band_eV": 1.63, "below_conduction_band_eV": 0.0, "kind": "shallow donor"}]}, "structure": {"cell": {"a": 11.278}, "sites": [["Ga", "16e", 0.1251, 0.1251, 0.1251], ["Ga", "16e", 0.6227, 0.6227, 0.6227], ["As", "4a", 0, 0, 0], ["As", "24g", -0.0001, 0.25, 0.25], ["P", "4b", 0.5, 0.5, 0.5]], "relaxed_in": "r²SCAN", "starting_structure": "an ordered model of a disordered alloy, made by putting other elements into a structure from the Materials Project or the Crystallography Open Database and relaxing it with the learned potential PET-OMat"}, "ground_state": {"method": "r²SCAN", "program": "our DFT code", "energy_above_hull_meV_per_atom": 3, "magnetic_order": "none"}, "notes_on_the_results": {"notes": ["Charges from +3 to +1 were calculated, in a supercell of 64 atoms whose images lie 11.3 Å apart. There, at one mean-value k-point, away from Γ, VASP relaxed eight defect structures with PBEsol, and then, with r²SCAN, the best at each charge that the defect held. A relaxation stops, often at its first step in the second functional, once it is predicted to gain under 4 meV more in the first or 8 meV in the second, and that gain is counted. One that runs out of steps may have up to 50 meV left. The size correction (after Kumagai and Oba) uses a static permittivity of 13.2. Of two sites it is on the one that is lowest at a charge of +3, by 0.35 eV in PBEsol. Its other charges were started only there, and on another site its levels may differ.", "VASP then ran DD-RSH-CAM on three of the defect's structures and on the perfect cell, with the atoms held. Those are the states that were stable in r²SCAN or might become so, and the hybrid hasn't tested any other charge. The valence-band top is the perfect cell's highest level, moved by r²SCAN's step from its k-point to the true top, and the gap of 1.6 eV is DD-RSH-CAM's by our DFT code. DD-RSH-CAM's share of exact exchange falls from 100% at short range to 9% at long range, which is the inverse of the crystal's electronic permittivity, and is half way between at 0.4 Å.", "As the Fermi level rises through the gap, the defect's charge seems to go from +3 to +1, then 0. (+3/+1) lies 0.04 eV above the valence-band top and 1.59 eV below the conduction-band bottom. It takes more than one electron at once (negative U), and there the charge +2 lies 0.13 eV higher. (+1/0) is shallow: no supercell had that charge, and a hydrogen-like model with a calculated band mass of 0.085 free-electron masses binds it by under 0.01 eV. No negative state was found to be stable in the gap.", "Counting from the valence-band top, the study from r²SCAN's energies, in HSE06's gap of 1.5 eV, has (+1/0) shallow, under 0.01 eV from the conduction-band bottom by a hydrogen-like model.", "At a charge of +3, its 4 nearest Ga (at first 2.44 Å away) move about 0.5 Å outwards. At a charge of +1, its 4 nearest Ga (at first 2.44 Å away) move by up to 0.5 Å outwards and 0.4 Å inwards.", "No run was made at a charge of 0, so a deeper state there isn't ruled out. No run was made at a negative charge, since the search stops where PBEsol shows no level of the defect's own for more electrons, so such a state isn't ruled out. That near the valence-band top, and at so high a charge, (+3/+1) may not lie in the gap at all, given the error of the correction for the cell's size.", "The study in r²SCAN has these doubts, which the hybrid hasn't tested. A separate search, for the crystal's doping limits, found this defect lower, with a formation energy at the valence-band top of 3.42 eV at a charge of −1, 4.49 eV at −2 and 5.49 eV at −3, though perhaps on another site. So a stable charge or a level may be missing or wrong here."]}, "run_times": {"this_property": ["Our DFT code, r²SCAN DFPT permittivity and Born charges with their ground state (16 atoms, 4×4×4 k-mesh, 7×7×7 k-mesh for the density and further k-points of its own for the field's response): 45 s on 16 vCPUs (AMD EPYC).", "Our DFT code, RPA@r²SCAN dielectric matrix at one q-point with its ground state (16 atoms, 1 k-point, 1,496 empty bands, 150 eV screening cutoff): 26 s on 16 vCPUs (AMD EPYC).", "Our DFT code, DD-RSH-CAM single point (16 atoms, 4×4×4 k-mesh): 71 s on 16 vCPUs (AMD EPYC).", "Our DFT code, r²SCAN single point (16 atoms, 3×3×3 k-mesh): 8 s on 4 vCPUs (AMD EPYC).", "Our DFT code, HSE06 single point (16 atoms, 4×4×4 k-mesh): 50 s on 16 vCPUs (AMD EPYC).", "Our DFT code, r²SCAN single point with band energies (16 atoms, 4×4×4 k-mesh, bands at 4 k-points): 12 s on 4 vCPUs (AMD EPYC).", "Our DFT code, r²SCAN DFPT Γ-point phonons, permittivity and Born charges with their ground state (16 atoms, 4×4×4 k-mesh, 7×7×7 k-mesh for the density and further k-points of its own for the field's response): 97 s on 16 vCPUs (AMD EPYC).", "pydefect, finite-size charge corrections, 14 runs: 2 to 3 s each on 4 vCPUs, summing to 29 s.", "Its runs, timed or not, include those on the perfect crystal, and the semilocal search for the defect's structures."]}}